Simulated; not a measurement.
{"formula": "MnAg2Au8", "space_group": "C2/m", "property": "electric field gradients and quadrupole couplings", "method": {"name": "r²SCAN", "program": "dft", "known_error": "These runs use the DFT code's usual PAW data, as the ground state did."}, "notes": ["The gradients are for atoms at rest. Vzz is the tensor's principal value of largest size. A coupling is the size of eQVzz/h, for the isotope's tabulated quadrupole moment Q (Stone, IAEA, INDC(NDS)-0833, 2021). A site's number counts its element's sites in the structure's order.", "Spin–orbit coupling is left out, which can move the gradients at and beside Au. In our tests it moved some heavy elements' by next to nothing, and Bi's in Bi₂Se₃ by over half.", "The gradients are those of the magnetic state, whose order, uneven filling of the orbitals or slight distortion can give a site a gradient or an asymmetry that the structure's symmetry forbids. Where it makes a site's atoms differ, the largest is given. An NQR line leaves out the hyperfine field of that order, which would split it.", "The remaining notes are on the crystal's structure and ground state.", "r²SCAN can give a metal moments that are too large, or that the real one lacks, and can choose the wrong order."], "caution": "Some of these results are doubtful; see the notes after them.", "structure": {"cell": {"a": 14.818, "b": 4.093, "c": 6.507, "beta": 105.55}, "sites": [["Mn", "2a", 0, 0, 0], ["Ag", "4i", 0.275, 0, 0.3665], ["Au", "4i", 0.0905, 0, 0.4454], ["Au", "4i", 0.1802, 0, 0.9107], ["Au", "4i", 0.365, 0, 0.8219], ["Au", "4i", 0.4554, 0, 0.2691]], "relaxed_in": "r²SCAN", "starting_structure": "a calculated one from the Alexandria database"}, "values": {"sites": {"Mn": {"Vzz_1e21_V_per_m2": null}, "Ag": {"Vzz_1e21_V_per_m2": -1.02, "asymmetry": 0.34}, "Au1": {"Vzz_1e21_V_per_m2": 3.48, "asymmetry": 0.76, "Vzz_axis": "at 15° to its shortest bond (to Mn)", "isotope": "197Au", "quadrupole_coupling_size_MHz": 46.0, "highest_NQR_line_MHz": 25.1}, "Au2": {"Vzz_1e21_V_per_m2": -2.98, "asymmetry": 0.84, "Vzz_axis": "along b", "isotope": "197Au", "quadrupole_coupling_size_MHz": 39.3, "highest_NQR_line_MHz": 21.9}, "Au3": {"Vzz_1e21_V_per_m2": -6.86, "asymmetry": 0.43, "Vzz_axis": "at 47° to its shortest bond (to Au)", "isotope": "197Au", "quadrupole_coupling_size_MHz": 90.8, "highest_NQR_line_MHz": 46.7}, "Au4": {"Vzz_1e21_V_per_m2": -4.91, "asymmetry": 0.31, "Vzz_axis": "at 42° to its shortest bond (to Au)", "isotope": "197Au", "quadrupole_coupling_size_MHz": 65.0, "highest_NQR_line_MHz": 33.0}}}, "ground_state": {"method": "r²SCAN", "program": "dft", "energy_above_hull_meV_per_atom": 5, "magnetic_order": "ferromagnetic"}, "notes_on_the_results": {"notes": ["In 10²¹ V/m², Vzz comes out as +0.15 (asymmetry 0.79) at Mn. That isn't given as a value, since it changes much with the k-points.", "At Au2, a coarser mesh of k-points changes the gradient by 7%.", "By Löwdin's projections in the DFT code, Au1's d orbitals hold 9.78 electrons, and dxy + dx²−y² − (dxz + dyz)/2 − dz² is +0.01, with z along the axis of Vzz; Au3's d orbitals hold 9.77 electrons, and dxy + dx²−y² − (dxz + dyz)/2 − dz² is 0.00, with z along the axis of Vzz; Au4's d orbitals hold 9.76 electrons, and dxy + dx²−y² − (dxz + dyz)/2 − dz² is 0.00, with z along the axis of Vzz. These counts move charge from anions to cations, so they compare only between sites with like neighbours, and to about 0.03 electron. A positive imbalance makes Vzz more positive, but uneven p orbitals, which aren't counted, often outweigh it.", "The gradient at Au1, Au2, Au3 and Au4 is less sure than the known error says. Those of linear gold(I) were 11 to 38% too small, and those of square-planar gold(III) up to 1.9 mm/s off, most of all where the measured one is near zero.", "At Ag, a coarser mesh of k-points may change the gradient by up to a quarter, or by 0.04 × 10²¹ V/m² where it is small.", "Where the asymmetry is near 1, Vzz's sign and axis say little."]}, "run_times": {"this_property": ["r²SCAN single point with electric field gradients (11 atoms, 1,080 k-points, spin-polarised): 3.0 min on 16 vCPUs (Intel Xeon).", "r²SCAN single point with electric field gradients on a coarser k-mesh as a check (11 atoms, 450 k-points, spin-polarised): 49 s on 16 vCPUs (Intel Xeon).", "r²SCAN single point (11 atoms, 576 k-points, spin-polarised): 1.7 min on 16 vCPUs (AMD EPYC).", "Together these used 88 vCPU-minutes."]}}